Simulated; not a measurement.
{"formula": "NaNbB4", "space_group": "P6/mmm", "property": "plasma frequency and Fermi velocity", "method": {"name": "r²SCAN", "program": "The DFT code and BoltzTraP2 26.3.1", "known_error": "In our tests on 28 metals, its plasma frequencies missed the measured ones by 13% in the median and were mostly too high, most of all in the magnets Fe and FeSn, at 1.7 and 2.6 times the measured."}, "notes": ["BoltzTraP2 interpolated the bands from 637 irreducible k-points. The sums over the Fermi surface are at 300 K, without spin–orbit coupling. The plasma frequency is Drude's, unscreened. All electrons are taken to have one mean free path λ, which isn't calculated. Correlations that make electrons heavier are left out."], "values": {"plasma_frequency_eV": 2.9, "rms_fermi_velocity_1e5_m_per_s": 7.06, "resistivity_times_mean_free_path_1e-16_ohm_m2": 43.6, "lowest_plasma_frequency_eV": 1.11, "highest_plasma_frequency_eV": 3.46, "resistivity_times_mean_free_path_along_best_axis_1e-16_ohm_m2": 31.2, "resistivity_times_mean_free_path_along_worst_axis_1e-16_ohm_m2": 215}, "structure": {"cell": {"a": 3.051, "c": 7.674}, "sites": [["Na", "1a", 0, 0, 0], ["Nb", "1b", 0, 0, 0.5], ["B", "4h", "1/3", "2/3", 0.2826]], "relaxed_in": "r²SCAN", "starting_structure": "a calculated one from the Open Quantum Materials Database"}, "ground_state": {"method": "r²SCAN", "program": "dft", "energy_above_hull_meV_per_atom": 21, "magnetic_order": "none"}, "notes_on_the_results": {"notes": ["The plasma frequency is 3.46 eV in the ab plane and 1.11 along c, with a root mean square of 2.90. On their own k-mesh, these sums have 0.066 states per eV and atom at the Fermi level.", "The resistivity times λ is 31.2 × 10⁻¹⁶ Ω m² in the ab plane and 215 along c, with a harmonic mean of 43.6."]}, "run_times": {"this_property": ["r²SCAN single point with band energies, 4 runs (6 atoms, 845 k-points): from 7 s (bands at 108 k-points) to 9 s (bands at 320 k-points) on 4 vCPUs (Intel Xeon), summing to 30 s.", "r²SCAN single point with band energies (6 atoms, 845 k-points, bands at 637 k-points): 6 s on 16 vCPUs (Intel Xeon).", "BoltzTraP2, band interpolation and Boltzmann transport, 3 runs (6 atoms, 4 bands): from 6 s (108 irreducible k-points) to 13 s (637 irreducible k-points) on 4 vCPUs (Intel Xeon), summing to 26 s.", "Together these used 5.3 vCPU-minutes."]}}